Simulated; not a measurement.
{"formula": "SrIn2SnO6", "space_group": "R-3", "property": "infrared spectrum", "method": {"name": "r²SCAN, from the harmonic vibrations at Γ and the Born charges", "program": "dft", "known_error": "In our tests of r²SCAN on 200 measured infrared and Raman lines of 41 crystals, half of the frequencies were within 1.6% and nine in ten within 7%, soft ones worst, but no intensity was compared with a measurement."}, "notes": ["By symmetry, the optical modes are 4Ag + 4Eg, seen in Raman spectra alone; and 5Au + 5Eu, seen in infrared spectra alone.", "Only a few kinds of bond are examined in naming a mode's motion, so it may also stretch others.", "The lines are at their harmonic, transverse frequencies. Stability away from Γ wasn't calculated. Intensities are areas, averaged over directions and for a mole of the formula as it's written. A relative one has the largest as 100, and is null where symmetry forbids the line. Brackets give the direction of the field that is absorbed. Only the main shares of the kinetic energy are given.", "The values leave out spin–orbit coupling.", "The remaining notes are on the crystal's structure and ground state.", "The gap in r²SCAN is typically 20 to 30% too narrow, by our tests."], "values": {"infrared_active_lines": 10, "strongest_line_cm-1": 411, "its_intensity_km_per_mol": 3076, "total_intensity_km_per_mol": 5721, "highest_polar_longitudinal_frequency_cm-1": 595, "lines": [{"frequency_cm-1": 105, "symmetry": "Eu (⊥ c)", "relative_intensity": 1, "raman_active": false, "kinetic_energy": "Sr 82%"}, {"frequency_cm-1": 122, "symmetry": "Au (∥ c)", "relative_intensity": 0, "raman_active": false, "kinetic_energy": "Sn 62%, In 32%"}, {"frequency_cm-1": 123, "symmetry": "Ag", "relative_intensity": null, "raman_active": true, "kinetic_energy": "In 98%"}, {"frequency_cm-1": 196, "symmetry": "Au (∥ c)", "relative_intensity": 7, "raman_active": false, "kinetic_energy": "Sr 80%"}, {"frequency_cm-1": 205, "symmetry": "Eg", "relative_intensity": null, "raman_active": true, "kinetic_energy": "In 91%"}, {"frequency_cm-1": 231, "symmetry": "Eu (⊥ c)", "relative_intensity": 7, "raman_active": false, "kinetic_energy": "Sn 45%, In 30%, O 24%"}, {"frequency_cm-1": 291, "symmetry": "Eu (⊥ c)", "relative_intensity": 38, "raman_active": false, "kinetic_energy": "O 74%, Sn 20%", "motion": "stretches In–O"}, {"frequency_cm-1": 311, "symmetry": "Eg", "relative_intensity": null, "raman_active": true, "kinetic_energy": "O 95%", "motion": "stretches In–O"}, {"frequency_cm-1": 380, "symmetry": "Ag", "relative_intensity": null, "raman_active": true, "kinetic_energy": "O 98%", "motion": "stretches In–O"}, {"frequency_cm-1": 401, "symmetry": "Au (∥ c)", "relative_intensity": 11, "raman_active": false, "kinetic_energy": "O 83%", "motion": "stretches In–O"}, {"frequency_cm-1": 411, "symmetry": "Eu (⊥ c)", "relative_intensity": 100, "raman_active": false, "kinetic_energy": "O 85%", "motion": "stretches In–O"}, {"frequency_cm-1": 428, "symmetry": "Eg", "relative_intensity": null, "raman_active": true, "kinetic_energy": "O 99%", "motion": "stretches Sn–O"}, {"frequency_cm-1": 476, "symmetry": "Au (∥ c)", "relative_intensity": 12, "raman_active": false, "kinetic_energy": "O 89%", "motion": "stretches Sn–O"}, {"frequency_cm-1": 502, "symmetry": "Eg", "relative_intensity": null, "raman_active": true, "kinetic_energy": "O 96%", "motion": "stretches In–O"}, {"frequency_cm-1": 503, "symmetry": "Ag", "relative_intensity": null, "raman_active": true, "kinetic_energy": "O 100%", "motion": "stretches In–O"}, {"frequency_cm-1": 517, "symmetry": "Au (∥ c)", "relative_intensity": 6, "raman_active": false, "kinetic_energy": "O 98%", "motion": "stretches In–O"}, {"frequency_cm-1": 532, "symmetry": "Eu (⊥ c)", "relative_intensity": 2, "raman_active": false, "kinetic_energy": "O 97%", "motion": "stretches Sn–O"}, {"frequency_cm-1": 577, "symmetry": "Ag", "relative_intensity": null, "raman_active": true, "kinetic_energy": "O 100%", "motion": "stretches Sn–O"}]}, "structure": {"cell": {"a": 5.532, "c": 17.629}, "sites": [["Sr", "3a", 0, 0, 0], ["In", "6c", 0, 0, 0.1859], ["Sn", "3b", 0, 0, 0.5], ["O", "18f", 0.0019, 0.3608, 0.7713]], "relaxed_in": "r²SCAN", "starting_structure": "a calculated one from the Open Quantum Materials Database"}, "ground_state": {"method": "r²SCAN", "program": "dft", "energy_above_hull_meV_per_atom": 68, "magnetic_order": "none"}, "notes_on_the_results": {"notes": ["The Born charges, as means over directions and each element's atoms, are 2.61 for Sr, 2.93 for In, 3.66 for Sn and −2.02 for O. A line's dipole needn't follow from the mean Born charges, since their principal values run from 2.12 to 3.59 for Sr, from 1.79 to 3.49 for In, from 2.20 to 4.39 for Sn and from −2.40 to −1.49 for O."]}, "run_times": {"this_property": ["r²SCAN DFPT Γ-point phonons, permittivity and Born charges with their ground state (10 atoms, 100 k-points, further k-points of its own for the field's response): 23 s on 16 vCPUs (AMD EPYC)."]}}